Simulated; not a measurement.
{"formula": "Mn2Pd6Sb", "space_group": "C2/m", "property": "magnetic ground state among collinear orders", "method": {"name": "r²SCAN", "program": "dft", "known_error": "On metals of V to Ni other than oxides and halides in our tests, it told rightly whether a magnet has a net moment or is an antiferromagnet in 82 of 96, made strong magnets' net moments 14% too large on average, and gave moments to 13 of 22 that have no magnetic order. Its competing phases and elements may have used any of our builds. Put on one zero, their energies agreed within 0.13 meV per atom in nine of ten, but about one magnetic run in fifty ended in another state."}, "notes": ["The moments are spins alone, and a site's is that within a sphere whose radius is about 0.4 of its atom's shortest bond.", "A label such as Pd1 counts that element's sites, in the structure's order.", "The values with spin–orbit coupling rest on a further run, with no atom moved and the spins started along c. All the others leave it out.", "Plain r²SCAN's moments in the antiferromagnetic metals that we tested were about right where the measured ones are large, but 1 to 2 μB too high where those are about 2 μB or less. Plain r²SCAN also gives moments, small or large, to many metals that have no magnetic order."], "caution": "Some of these results are doubtful; see the notes after them.", "values": {"magnetic_order": "antiferromagnetic", "kind_of_order_is_decided_in_this_method": true, "net_moment_μB_per_formula_unit": 0.0, "site_moments_μB": {"Mn": [4.11, -4.11], "Pd1": [0.09, -0.09], "Pd3": [0.08, -0.08], "Sb": [0.04, -0.04]}, "with_spin_orbit": {"sizes_of_spin_moments_μB": {"Mn": 4.11}}, "without_it_on_the_same_k_points": {"sizes_of_spin_moments_μB": {"Mn": 4.12}}, "list_of_orders": [{"order": "the ground state's order (spins opposed in none of the Mn–Mn pairs at 4.12 Å, none at 4.49 Å, all at 4.53 Å and none at 4.76 Å)", "energy_meV_per_magnetic_atom": -19.9}, {"order": "spins opposed in none of the Mn–Mn pairs at 4.12 Å, none at 4.49 Å, all at 4.53 Å and all at 4.76 Å", "energy_meV_per_magnetic_atom": -16.0}, {"order": "spins opposed in none of the Mn–Mn pairs at 4.12 Å, all at 4.49 Å, all at 4.53 Å and none at 4.76 Å", "energy_meV_per_magnetic_atom": -14.3}, {"order": "spins opposed in none of the Mn–Mn pairs at 4.12 Å, all at 4.49 Å, none at 4.53 Å and all at 4.76 Å", "energy_meV_per_magnetic_atom": -7.8}, {"order": "parallel spins", "energy_meV_per_magnetic_atom": 0}, {"order": "spins opposed in all of the Mn–Mn pairs at 4.12 Å, none at 4.49 Å, half at 4.53 Å and half at 4.76 Å", "energy_meV_per_magnetic_atom": 1.2}]}, "structure": {"cell": {"a": 8.581, "b": 4.102, "c": 8.239, "beta": 104.6}, "sites": [["Mn", "4i", 0.313, 0, 0.7541], ["Pd", "4i", 0.0081, 0, 0.3303], ["Pd", "4i", 0.3378, 0, 0.4471], ["Pd", "4i", 0.3398, 0, 0.1053], ["Sb", "2a", 0, 0, 0]], "relaxed_in": "r²SCAN", "starting_structure": "a calculated one from the Alexandria database"}, "ground_state": {"method": "r²SCAN", "program": "dft", "energy_above_hull_meV_per_atom": 72}, "notes_on_the_results": {"notes": ["By their coarse meshes of k-points, the list's energies can be several meV off.", "Spins are parallel out to 4.49 Å, and opposed in all of the Mn–Mn pairs at 4.54 Å and in none at 4.76 Å. The spins form (001) layers 4.1 Å apart, two up and two down.", "This is the lowest state found from 12 collinear starts. The list's distances and energies, per Mn, are from rougher runs with fewer k-points, on the structure relaxed from parallel spins. With the two compared states relaxed and with the full k-points, this state lies 20 meV per Mn below parallel spins. The list leaves out further states, from −5.0 up."]}}